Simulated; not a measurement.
{"formula": "Cr2MoO8", "space_group": "Cmm2", "property": "band gap and magnetic moments under pressure", "method": {"name": "r²SCAN+U+rVV10 (U = 1 eV on Cr and 2.7 eV on Mo), from cells of slightly less and more volume with the shape and atoms relaxed, at 0 K", "program": "dft", "known_error": "In our tests of r²SCAN on nine mostly stiff crystals without moments, the gap's dE/d ln V was on average 1.0 eV from the measured one and its dE/dP 7 meV per GPa, though a soft crystal's error per GPa can be many times that, and those tests say nothing of a magnet's slopes."}, "notes": ["Its molecules, chains or layers are only weakly bound to one another, so the modulus, and any slope per GPa, is rough.", "The remaining notes are on the crystal's structure and ground state.", "In our tests on oxides, the gap in r²SCAN with a U missed measured ones by 0.5 eV on average, and was about as often too wide as too narrow.", "r²SCAN+U+rVV10 can choose the wrong magnetic order, or give one to a crystal that really has none."], "caution": "Some of these results are doubtful; see the notes after them.", "values": {"gap_slope_with_pressure_meV_per_GPa": null, "gap_slope_with_log_volume_eV": null, "least_direct_gap_slope_with_log_volume_eV": 2.78, "log_moment_slope_with_log_volume": -0.1, "hydrostatic_bulk_modulus_GPa": 37.7}, "structure": {"cell": {"a": 3.636, "b": 18.58, "c": 4.253}, "sites": [["Cr", "4e", 0, 0.1899, 0], ["Mo", "2a", 0, 0, 0.0661], ["O", "2a", 0, 0, 0.6685], ["O", "2b", 0, 0.5, 0.1741], ["O", "4e", 0, 0.101, 0.137], ["O", "4e", 0, 0.1872, 0.6364], ["O", "4e", 0, 0.2908, 0.0957]], "relaxed_in": "r²SCAN+U+rVV10 (U = 1 eV on Cr and 2.7 eV on Mo)", "starting_structure": "a calculated one from the Alexandria database"}, "ground_state": {"method": "r²SCAN+U+rVV10", "program": "dft", "energy_above_hull_meV_per_atom": 122, "band_gap_eV": 1.21, "magnetic_order": "antiferromagnetic"}, "notes_on_the_results": {"notes": ["With 2% less and more volume (steps of 0.02 in ln V), and the shape and atoms relaxed, in the same magnetic order, the pressure changes by +0.89 and −0.62 GPa, which is a bulk modulus of 37.7 GPa. Each 1% of volume changes a by −0.02%, b by −0.06% and c by 1.08%.", "The r²SCAN+U+rVV10 gap changes by −62 meV when squeezed and by +52 meV when stretched. Those make no single slope. The squeezed side alone gives a dE/d ln V of 3.09 eV and the stretched side 2.62, and neither counts as a result.", "The least direct gap changes by −60 meV when squeezed and by +52 meV when stretched, so its dE/d ln V is 2.78 eV and its dE/dP is −73.7 meV per GPa.", "The integral of the spin density's size, which is 0.26 μB per atom, changes by +0.22% when squeezed and by −0.16% when stretched, so d ln m/d ln V is −0.10.", "The remaining notes are on the crystal's structure and ground state.", "Another structure of this formula, one from Alexandria in space group Cm, lies 25 meV per atom below the crystal."]}, "run_times": {"this_property": ["r²SCAN+U+rVV10 relaxation in a fixed cell, 6 runs (22 atoms, 120 k-points, spin-polarised): from 38 s to 2.1 min (both of those: 6 steps) on 16 vCPUs, summing to 6.3 min.", "r²SCAN+U+rVV10 single point with band energies, 3 runs (22 atoms, 120 k-points, spin-polarised): from 57 s (bands at 46 k-points) to 63 s (bands at 50 k-points) on 16 vCPUs (Intel Xeon), summing to 3.0 min.", "Together these used 2.5 vCPU-hours."]}}